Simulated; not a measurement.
{"formula": "LaRh2GaSi", "space_group": "P4/nmm", "property": "optical response and colour of a metal", "method": {"name": "r²SCAN", "program": "dft", "known_error": "In our tests on 21 metals, its reflectance near 633 nm missed the measured one by 4 percentage points in the median, but by 19 to 28 in copper, TiN and AuAl₂, and in an earlier test by 38 in VN."}, "notes": ["The spectrum is that of independent particles, without local fields or spin–orbit coupling. The free electrons' damping isn't calculated, but taken as 0.1 eV. The transitions between bands are smeared by 0.1 eV, and their lifetimes, which would smooth peaks and dips, are left out.", "A reflectance is a flat surface's at normal incidence, and the colour is that of its mirror reflection in daylight. They and ε are means over polarisations. The film is free-standing and has that mean ε, and the sunlight is AM1.5G. The sphere is far smaller than the wavelength, and a value for a range is a mean over photon energy. The dip is the lowest clear local minimum from 390 to 750 nm, and its place is only rough.", "r²SCAN misplaces the f levels of La, so the transitions from or to them are unreliable.", "The lowest plasmon is taken as the first energy at which ε₁ rises through zero with an ε₂ under 2, or under 5 if that zero is sharp. The strongest peak of energy loss can lie far higher. Over 8 eV ε₁ often grazes zero, so the plasmon can be many eV wide, and another zero could have counted. Its energy hasn't been tested against measurement."], "structure": {"origin_choice": 2, "cell": {"a": 4.18, "c": 10.332}, "sites": [["La", "2c", 0.25, 0.25, 0.2505], ["Rh", "2a", 0.75, 0.25, 0], ["Rh", "2c", 0.25, 0.25, 0.6441], ["Ga", "2b", 0.75, 0.25, 0.5], ["Si", "2c", 0.25, 0.25, 0.8806]], "relaxed_in": "r²SCAN", "starting_structure": "a calculated one from the Open Quantum Materials Database"}, "values": {"unscreened_plasma_energy_of_free_electrons_eV": 4.17, "least_unscreened_plasma_energy_over_polarisations_eV": 3.05, "polarisation_of_plasmon_and_onset": "across c", "lowest_plasmon_eV": 14.35, "interband_onset_eV": null, "reflectance_percent": {"450 nm": 49, "550 nm": 47, "633 nm": 50, "650 nm": 51}, "permittivity_at_633_nm": {"ε1": -0.24, "ε2": 16}, "dip_in_reflectance": {"wavelength_nm": 530, "reflectance_percent": 47}, "interband_ε2": {"0.5 eV": 54, "0.75 eV": 45, "1 eV": 32, "1.25 eV": 26, "1.5 eV": 20, "2 eV": 15, "3 eV": 13, "5 eV": 7.4}, "plasmonic_quality_−ε1/ε2_at_633_nm": 0.02, "colour_CIELAB": {"L*": 75, "a*": 2, "b*": -2, "C*": 3}, "sunlight_absorbed_by_an_opaque_piece_percent": 42, "daylight_through_a_10_nm_film_percent": 29, "width_of_hyperbolic_range_eV": 0.0, "absorption_of_a_small_sphere_in_water_um2_per_um3": {"400 to 700 nm": 17, "700 to 1350 nm": 6.3}, "mean_interband_ε2_from_800_to_2500_nm": 34}, "ground_state": {"method": "r²SCAN", "program": "dft", "energy_above_hull_meV_per_atom": 13, "magnetic_order": "none"}, "notes_on_the_results": {"notes": ["The free electrons' plasma energy is 4.17 eV (4.6 across c and 3.0 along c). The plasmon is given for light polarised across c, where the crystal conducts best. That polarisation's ε₁ first rises through zero at 1.79 eV, but with an ε₂ of 17 that is too damped to count as a plasmon. The lowest zero that is sharp, or has little loss, is the plasmon at 14.35 eV. By axis, the lowest plasmons are: none under 8 eV (a zero at 1.79 eV is too damped) across c and 6.51 eV (a zero at 0.48 eV is too damped) along c.", "Up to 8 eV, the mean ε₂ of the transitions between bands has a local peak of 8.4 at 5.3 eV. For light polarised across c, the ε₂ of the transitions between bands is already over 1 at 0.3 eV, the lowest energy that is looked at, so no onset is given. A clear window, in which it stays under 1 just above the plasmon, is looked for only where the plasmon lies under 5 eV.", "At 633 nm, by axis, ε is 0.72 + 18i across c and −2.2 + 10i along c. Depending on the polarisation, it reflects 52% across c and 48% along c, a contrast of 4 points.", "The absorption of a small sphere of it in water has no strong, clear peak between 0.5 and 5 eV, but rises to 49 μm² per μm³ by 5 eV. The sphere's plasmon needs ε₁ near −3.5 and a small ε₂.", "From 6.96 eV to 7.77 eV, ε₁ is negative for one polarisation and positive for another, and that is the widest of several such stretches. But to count as hyperbolic it has to be larger in size than ε₂ in both, and no such range is 0.05 eV wide. Within that stretch it comes nearest at 7.23 eV, where ε is 0.95 + 6.4i across c and −0.96 + 6.5i along c.", "The remaining notes are on the crystal's structure and ground state.", "The crystal lies 13 meV per atom above another structure of this formula, one from OQMD in space group I4mm."]}, "run_times": {"this_property": ["r²SCAN single point with independent-particle optics (10 atoms, 384 k-points, 192-point k-mesh for the optics, 164 bands, k·p interpolation between the k-points): 97 s on 4 vCPUs (AMD EPYC)."]}}